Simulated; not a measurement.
{"material": "amorphous La₀.₆Ta₀.₄O₁.₁₆N₀.₅ on 4H-SiC", "family": "amorphous insulators on GaN and silicon carbide", "design": {"channel": "4H-SiC", "host": "La", "guest": "Ta", "share": 0.4, "nitrogen": 0.3}, "what": "one periodic stack of amorphous La₀.₆Ta₀.₄O₁.₁₆N₀.₅ and 4H-SiC(0001), with two interfaces", "formula": "La21Ta14C120H24N21O47Si120", "method": "Quenched from the melt with the learned potential PET-MAD, and partly relaxed in r²SCAN with the channel's inner planes held. The barriers use this stack's line-up, HSE06 edges for the channel, and dielectric-dependent PBE0 edges for the vibrating glass. The channel is two mirrored halves, whose backs are capped with hydrogen and face each other across a gap.", "check_against_measurements": {"summary": "Barriers for holes were compared with 18 photoemission values from three groups, mostly of simple oxides on GaN. A change of insulator within one group's values was 0.63 eV off, against 1.03 eV for predicting no change, but among the metal oxides alone it was hardly better than predicting no change. Barriers for electrons failed the same check (1.6 eV off, no better than no change), and oxynitrides, the interface's own dipole and the other properties are unchecked.", "properties": {"barrier for holes": {"bar": "missed, with an error in a change of 0.63 eV, where 0.5 was allowed and predicting no change gives 1.03", "least_change_taken_as_resolved": "0.65 eV"}}, "failed": {"barrier for electrons": "an error in a change of 1.63 eV, against a bar of 0.50 and 1.60 for predicting no change"}}, "known_limit": "Against 12 measured cases on GaN and SiC, ten of this method's conduction edges were within about 0.8 eV, as often high as low. MgO's was about 3 eV too low, and that of an oxide of Al and Ti 1.5 eV too high. So a change in the barrier for electrons between insulators was no better than predicting none.", "caveats": ["By our own rule, a cell is partly crystallised if its cations' strongest Bragg peak is over half a perfect crystal's. Glassy ones have 0.15 to 0.4 of it, and some lie between.", "The hybrid's gaps of these glasses can miss those of real films by about 2 eV either way. Silica's is 9.9 eV against a measured 8.9 (Afanas'ev and Stesmans, 2000), and MgO's barriers on GaN are 2.3 eV for holes and 0.1 for electrons, against a measured 1.2 and 2.8 (Supardan and colleagues, 2019)."], "quench_ps": 13.8, "partly_crystallised": false, "strongest_bragg_peak_of_the_cations": 0.319, "barriers_ev": {"electrons": -0.372, "holes": 1.37}, "r2scan_gap_at_one_k_point_ev": 1.571, "largest_force_left_ev_angstrom": 0.216, "structure_from_learned_potential": {"lattice_angstrom": [[9.228, 5.328, 0.0], [-9.228, 5.328, 0.0], [0.0, 0.0, 46.003]], "sites_fractional": [["Si", 0.9905, 0.5016, 0.5971], ["Si", 0.167, 0.8328, 0.5968], ["Si", 0.0007, 0.0052, 0.597], ["Si", 0.1618, 0.3384, 0.5965], ["Si", 0.3361, 0.666, 0.5971], ["Si", 0.3271, 0.163, 0.5958], ["Si", 0.4929, 0.4953, 0.5939], ["Si", 0.6619, 0.8271, 0.5953], ["Si", 0.4968, 0.0033, 0.5967], ["Si", 0.6631, 0.3361, 0.5945], ["Si", 0.8312, 0.669, 0.5931], ["Si", 0.8247, 0.1661, 0.597], ["C", 0.1651, 0.664, 0.5839], ["C", 0.3304, 0.9981, 0.5818], ["C", 0.1641, 0.1712, 0.5823], ["C", 0.3296, 0.5006, 0.5814], ["C", 0.4982, 0.8353, 0.5831], ["C", 0.4949, 0.3304, 0.5817], ["C", 0.6614, 0.6635, 0.5808], ["C", 0.829, 0.9994, 0.5835], ["C", 0.6624, 0.1677, 0.582], ["C", 0.8297, 0.501, 0.5808], ["C", 0.0017, 0.8374, 0.5826], ["C", 0.9921, 0.3337, 0.5835], ["Si", 0.1665, 0.666, 0.5419], ["Si", 0.3327, 0.9994, 0.5411], ["Si", 0.1662, 0.1676, 0.5414], ["Si", 0.3323, 0.5001, 0.5408], ["Si", 0.4994, 0.8337, 0.5415], ["Si", 0.4989, 0.3325, 0.5408], ["Si", 0.6656, 0.6661, 0.5403], ["Si", 0.8327, 0.0002, 0.5417], ["Si", 0.6659, 0.1666, 0.5411], ["Si", 0.8331, 0.4998, 0.5405], ["Si", 0.0013, 0.8349, 0.5413], ["Si", 0.9984, 0.3333, 0.5417], ["C", 0.1667, 0.5, 0.5274], ["C", 0.3333, 0.8333, 0.5274], ["C", 0.1667, 1.0, 0.5274], ["C", 0.3333, 0.3333, 0.5274], ["C", 0.5, 0.6667, 0.5274], ["C", 0.5, 0.1667, 0.5274], ["C", 0.6667, 0.5, 0.5274], ["C", 0.8333, 0.8333, 0.5274], ["C", 0.6667, 1.0, 0.5274], ["C", 0.8333, 0.3333, 0.5274], ["C", 0.0, 0.6667, 0.5274], ["C", 0.0, 0.1667, 0.5274], ["Si", 0.1667, 0.5, 0.4862], ["Si", 0.3333, 0.8333, 0.4862], ["Si", 0.1667, 1.0, 0.4862], ["Si", 0.3333, 0.3333, 0.4862], ["Si", 0.5, 0.6667, 0.4862], ["Si", 0.5, 0.1667, 0.4862], ["Si", 0.6667, 0.5, 0.4862], ["Si", 0.8333, 0.8333, 0.4862], ["Si", 0.6667, 1.0, 0.4862], ["Si", 0.8333, 0.3333, 0.4862], ["Si", 0.0, 0.6667, 0.4862], ["Si", 0.0, 0.1667, 0.4862], ["C", 0.1667, 0.6667, 0.4725], ["C", 0.3333, 0.0, 0.4725], ["C", 0.1667, 0.1667, 0.4725], ["C", 0.3333, 0.5, 0.4725], ["C", 0.5, 0.8333, 0.4725], ["C", 0.5, 0.3333, 0.4725], ["C", 0.6667, 0.6667, 0.4725], ["C", 0.8333, 0.0, 0.4725], ["C", 0.6667, 0.1667, 0.4725], ["C", 0.8333, 0.5, 0.4725], ["C", 0.0, 0.8333, 0.4725], ["C", 0.0, 0.3333, 0.4725], ["Si", 0.1667, 0.6667, 0.4315], ["Si", 0.3333, 0.0, 0.4315], ["Si", 0.1667, 0.1667, 0.4315], ["Si", 0.3333, 0.5, 0.4315], ["Si", 0.5, 0.8333, 0.4315], ["Si", 0.5, 0.3333, 0.4315], ["Si", 0.6667, 0.6667, 0.4315], ["Si", 0.8333, 0.0, 0.4315], ["Si", 0.6667, 0.1667, 0.4315], ["Si", 0.8333, 0.5, 0.4315], ["Si", 0.0, 0.8333, 0.4315], ["Si", 0.0, 0.3333, 0.4315], ["C", 1.0, 0.5, 0.4179], ["C", 0.1667, 0.8333, 0.4179], ["C", 0.0, 0.0, 0.4179], ["C", 0.1667, 0.3333, 0.4179], ["C", 0.3333, 0.6667, 0.4179], ["C", 0.3333, 0.1667, 0.4179], ["C", 0.5, 0.5, 0.4179], ["C", 0.6667, 0.8333, 0.4179], ["C", 0.5, 1.0, 0.4179], ["C", 0.6667, 0.3333, 0.4179], ["C", 0.8333, 0.6667, 0.4179], ["C", 0.8333, 0.1667, 0.4179], ["Si", 1.0, 0.5, 0.3768], ["Si", 0.1667, 0.8333, 0.3768], ["Si", 0.0, 0.0, 0.3768], ["Si", 0.1667, 0.3333, 0.3768], ["Si", 0.3333, 0.6667, 0.3768], ["Si", 0.3333, 0.1667, 0.3768], ["Si", 0.5, 0.5, 0.3768], ["Si", 0.6667, 0.8333, 0.3768], ["Si", 0.5, 1.0, 0.3768], ["Si", 0.6667, 0.3333, 0.3768], ["Si", 0.8333, 0.6667, 0.3768], ["Si", 0.8333, 0.1667, 0.3768], ["C", 0.1667, 0.6667, 0.3631], ["C", 0.3333, 0.0, 0.3631], ["C", 0.1667, 0.1667, 0.3631], ["C", 0.3333, 0.5, 0.3631], ["C", 0.5, 0.8333, 0.3631], ["C", 0.5, 0.3333, 0.3631], ["C", 0.6667, 0.6667, 0.3631], ["C", 0.8333, 0.0, 0.3631], ["C", 0.6667, 0.1667, 0.3631], ["C", 0.8333, 0.5, 0.3631], ["C", 0.0, 0.8333, 0.3631], ["C", 0.0, 0.3333, 0.3631], ["H", 0.1667, 0.6667, 0.3398], ["H", 0.3333, 0.0, 0.3398], ["H", 0.1667, 0.1667, 0.3398], ["H", 0.3333, 0.5, 0.3398], ["H", 0.5, 0.8333, 0.3398], ["H", 0.5, 0.3333, 0.3398], ["H", 0.6667, 0.6667, 0.3398], ["H", 0.8333, 0.0, 0.3398], ["H", 0.6667, 0.1667, 0.3398], ["H", 0.8333, 0.5, 0.3398], ["H", 0.0, 0.8333, 0.3398], ["H", 0.0, 0.3333, 0.3398], ["Si", 0.002, 0.5022, 0.9992], ["Si", 0.169, 0.8479, 0.9993], ["Si", 0.9904, 0.9965, 0.0008], ["Si", 0.1647, 0.3309, 0.999], ["Si", 0.3338, 0.6749, 0.9959], ["Si", 0.3413, 0.1744, 0.0003], ["Si", 0.5034, 0.5041, 0.9981], ["Si", 0.6631, 0.8347, 0.9988], ["Si", 0.5012, 0.0024, 0.9998], ["Si", 0.6769, 0.3366, 0.9984], ["Si", 0.8408, 0.6685, 0.9992], ["Si", 0.8301, 0.1654, 0.0052], ["C", 0.1676, 0.6738, 0.0117], ["C", 0.3375, 0.0064, 0.0139], ["C", 0.166, 0.1653, 0.0128], ["C", 0.3323, 0.5028, 0.0112], ["C", 0.4985, 0.8343, 0.0131], ["C", 0.5071, 0.3398, 0.013], ["C", 0.6704, 0.6702, 0.0122], ["C", 0.8282, 0.9977, 0.0151], ["C", 0.6647, 0.1671, 0.0149], ["C", 0.8379, 0.5027, 0.0138], ["C", 0.0001, 0.8366, 0.0143], ["C", 0.0015, 0.3353, 0.0139], ["Si", 0.1671, 0.6683, 0.0536], ["Si", 0.3341, 0.001, 0.0547], ["Si", 0.1669, 0.1665, 0.0543], ["Si", 0.3332, 0.501, 0.0534], ["Si", 0.4992, 0.8329, 0.0542], ["Si", 0.5017, 0.3349, 0.0542], ["Si", 0.6672, 0.667, 0.0538], ["Si", 0.8319, 0.999, 0.0556], ["Si", 0.666, 0.1666, 0.0554], ["Si", 0.834, 0.5006, 0.0545], ["Si", 0.0, 0.8335, 0.0548], ["Si", 0.0003, 0.3339, 0.055], ["C", 0.1667, 0.5, 0.0683], ["C", 0.3333, 0.8333, 0.0683], ["C", 0.1667, 1.0, 0.0683], ["C", 0.3333, 0.3333, 0.0683], ["C", 0.5, 0.6667, 0.0683], ["C", 0.5, 0.1667, 0.0683], ["C", 0.6667, 0.5, 0.0683], ["C", 0.8333, 0.8333, 0.0683], ["C", 0.6667, 1.0, 0.0683], ["C", 0.8333, 0.3333, 0.0683], ["C", 0.0, 0.6667, 0.0683], ["C", 0.0, 0.1667, 0.0683], ["Si", 0.1667, 0.5, 0.1095], ["Si", 0.3333, 0.8333, 0.1095], ["Si", 0.1667, 1.0, 0.1095], ["Si", 0.3333, 0.3333, 0.1095], ["Si", 0.5, 0.6667, 0.1095], ["Si", 0.5, 0.1667, 0.1095], ["Si", 0.6667, 0.5, 0.1095], ["Si", 0.8333, 0.8333, 0.1095], ["Si", 0.6667, 1.0, 0.1095], ["Si", 0.8333, 0.3333, 0.1095], ["Si", 0.0, 0.6667, 0.1095], ["Si", 0.0, 0.1667, 0.1095], ["C", 0.1667, 0.6667, 0.1232], ["C", 0.3333, 0.0, 0.1232], ["C", 0.1667, 0.1667, 0.1232], ["C", 0.3333, 0.5, 0.1232], ["C", 0.5, 0.8333, 0.1232], ["C", 0.5, 0.3333, 0.1232], ["C", 0.6667, 0.6667, 0.1232], ["C", 0.8333, 0.0, 0.1232], ["C", 0.6667, 0.1667, 0.1232], ["C", 0.8333, 0.5, 0.1232], ["C", 0.0, 0.8333, 0.1232], ["C", 0.0, 0.3333, 0.1232], ["Si", 0.1667, 0.6667, 0.1642], ["Si", 0.3333, 0.0, 0.1642], ["Si", 0.1667, 0.1667, 0.1642], ["Si", 0.3333, 0.5, 0.1642], ["Si", 0.5, 0.8333, 0.1642], ["Si", 0.5, 0.3333, 0.1642], ["Si", 0.6667, 0.6667, 0.1642], ["Si", 0.8333, 0.0, 0.1642], ["Si", 0.6667, 0.1667, 0.1642], ["Si", 0.8333, 0.5, 0.1642], ["Si", 0.0, 0.8333, 0.1642], ["Si", 0.0, 0.3333, 0.1642], ["C", 1.0, 0.5, 0.1778], ["C", 0.1667, 0.8333, 0.1778], ["C", 0.0, 0.0, 0.1778], ["C", 0.1667, 0.3333, 0.1778], ["C", 0.3333, 0.6667, 0.1778], ["C", 0.3333, 0.1667, 0.1778], ["C", 0.5, 0.5, 0.1778], ["C", 0.6667, 0.8333, 0.1778], ["C", 0.5, 1.0, 0.1778], ["C", 0.6667, 0.3333, 0.1778], ["C", 0.8333, 0.6667, 0.1778], ["C", 0.8333, 0.1667, 0.1778], ["Si", 1.0, 0.5, 0.2189], ["Si", 0.1667, 0.8333, 0.2189], ["Si", 0.0, 0.0, 0.2189], ["Si", 0.1667, 0.3333, 0.2189], ["Si", 0.3333, 0.6667, 0.2189], ["Si", 0.3333, 0.1667, 0.2189], ["Si", 0.5, 0.5, 0.2189], ["Si", 0.6667, 0.8333, 0.2189], ["Si", 0.5, 1.0, 0.2189], ["Si", 0.6667, 0.3333, 0.2189], ["Si", 0.8333, 0.6667, 0.2189], ["Si", 0.8333, 0.1667, 0.2189], ["C", 0.1667, 0.6667, 0.2326], ["C", 0.3333, 0.0, 0.2326], ["C", 0.1667, 0.1667, 0.2326], ["C", 0.3333, 0.5, 0.2326], ["C", 0.5, 0.8333, 0.2326], ["C", 0.5, 0.3333, 0.2326], ["C", 0.6667, 0.6667, 0.2326], ["C", 0.8333, 0.0, 0.2326], ["C", 0.6667, 0.1667, 0.2326], ["C", 0.8333, 0.5, 0.2326], ["C", 0.0, 0.8333, 0.2326], ["C", 0.0, 0.3333, 0.2326], ["H", 0.1667, 0.6667, 0.2559], ["H", 0.3333, 0.0, 0.2559], ["H", 0.1667, 0.1667, 0.2559], ["H", 0.3333, 0.5, 0.2559], ["H", 0.5, 0.8333, 0.2559], ["H", 0.5, 0.3333, 0.2559], ["H", 0.6667, 0.6667, 0.2559], ["H", 0.8333, 0.0, 0.2559], ["H", 0.6667, 0.1667, 0.2559], ["H", 0.8333, 0.5, 0.2559], ["H", 0.0, 0.8333, 0.2559], ["H", 0.0, 0.3333, 0.2559], ["N", 0.771, 0.3665, 0.6834], ["N", 0.3992, 0.9026, 0.9011], ["La", 0.2553, 0.9289, 0.8619], ["La", 0.2367, 0.2592, 0.6656], ["O", 0.0881, 0.5566, 0.7161], ["La", 0.4222, 0.812, 0.7867], ["O", 0.47, 0.3515, 0.7923], ["O", 0.1522, 0.0142, 0.8908], ["N", 0.6585, 0.5841, 0.6752], ["N", 0.024, 0.4193, 0.7976], ["O", 0.9001, 0.2865, 0.7462], ["Ta", 0.4186, 0.5546, 0.736], ["O", 0.5725, 0.8011, 0.6833], ["O", 0.7986, 0.1616, 0.6331], ["Ta", 0.3058, 0.9988, 0.6591], ["O", 0.0122, 0.491, 0.9638], ["O", 0.6527, 0.7987, 0.6308], ["N", 0.0325, 0.2236, 0.9012], ["O", 0.4829, 0.1569, 0.6794], ["N", 0.9321, 0.0949, 0.7869], ["Ta", 0.0804, 0.4671, 0.7514], ["La", 0.315, 0.4784, 0.928], ["O", 0.6796, 0.1996, 0.7866], ["La", 0.1289, 0.8152, 0.726], ["La", 0.635, 0.0982, 0.8727], ["O", 0.2054, 0.8577, 0.8054], ["N", 0.0416, 0.6682, 0.8519], ["O", 0.4529, 0.7475, 0.7347], ["La", 0.681, 0.5764, 0.7862], ["O", 0.4688, 0.2006, 0.8553], ["La", 0.3897, 0.694, 0.8677], ["N", 0.1934, 0.5694, 0.8986], ["O", 0.4792, 0.4905, 0.6294], ["O", 0.5053, 0.0064, 0.9644], ["O", 0.6709, 0.3457, 0.6303], ["La", 0.1647, 0.591, 0.6659], ["Ta", 0.0348, 0.991, 0.7976], ["O", 0.8741, 0.674, 0.7466], ["O", 0.86, 0.7834, 0.8852], ["O", 0.6823, 0.044, 0.9187], ["Ta", 0.6627, 0.1965, 0.6603], ["O", 0.8942, 0.5874, 0.801], ["La", 0.005, 0.4072, 0.8714], ["La", 0.4247, 0.1344, 0.8034], ["O", 0.1848, 0.8309, 0.6327], ["N", 0.3167, 0.8397, 0.6873], ["La", 0.1444, 0.09, 0.9376], ["O", 0.3682, 0.5251, 0.6899], ["La", 0.8276, 0.9846, 0.6646], ["Ta", 0.0858, 0.6475, 0.8106], ["Ta", 0.4935, 0.9039, 0.7065], ["O", 0.4714, 0.0027, 0.7412], ["Ta", 0.5223, 0.6349, 0.6593], ["La", 0.8879, 0.2467, 0.9408], ["La", 0.5384, 0.2149, 0.9323], ["O", 0.6564, 0.8389, 0.9632], ["Ta", 0.8621, 0.2251, 0.799], ["N", 0.3139, 0.1399, 0.6323], ["La", 0.9947, 0.1153, 0.7336], ["N", 0.9339, 0.6811, 0.6886], ["O", 0.1727, 0.6687, 0.7669], ["N", 0.3383, 0.6954, 0.9582], ["O", 0.1705, 0.8797, 0.9644], ["O", 0.507, 0.5108, 0.9625], ["O", 0.266, 0.6322, 0.82], ["N", 0.1857, 0.1214, 0.8213], ["O", 0.4991, 0.0216, 0.6326], ["O", 0.5208, 0.4173, 0.9052], ["La", 0.7046, 0.6804, 0.9318], ["O", 0.185, 0.0135, 0.6872], ["O", 0.8611, 0.6713, 0.9641], ["O", 0.9582, 0.9872, 0.9659], ["N", 0.6752, 0.5321, 0.844], ["O", 0.0024, 0.0198, 0.632], ["O", 0.8297, 0.6659, 0.6279], ["O", 0.3534, 0.1871, 0.9646], ["O", 0.1466, 0.3106, 0.9634], ["O", 0.7881, 0.3182, 0.8956], ["O", 0.0216, 0.1849, 0.6882], ["O", 0.1604, 0.3592, 0.6316], ["La", 0.6715, 0.2478, 0.7288], ["Ta", 0.8663, 0.6916, 0.851], ["N", 0.217, 0.4015, 0.747], ["O", 0.3568, 0.6625, 0.6331], ["N", 0.5229, 0.7177, 0.9096], ["Ta", 0.8121, 0.5435, 0.6602], ["La", 0.2712, 0.3918, 0.8067], ["La", 0.1261, 0.6903, 0.9342], ["O", 0.4598, 0.6069, 0.7789], ["O", 0.9719, 0.514, 0.6329], ["O", 0.8457, 0.1801, 0.8395], ["N", 0.7036, 0.3252, 0.9627], ["La", 0.9857, 0.0542, 0.8678], ["N", 0.3591, 0.4411, 0.8548], ["O", 0.104, 0.991, 0.7587], ["N", 0.8934, 0.8354, 0.8225], ["Ta", 0.5025, 0.3958, 0.8647], ["Ta", 0.5036, 0.859, 0.9326], ["Ta", 0.7759, 0.6817, 0.7131], ["N", 0.5845, 0.5361, 0.7334], ["N", 0.674, 0.0789, 0.6935], ["O", 0.8289, 0.8776, 0.7137], ["O", 0.476, 0.9457, 0.8324]]}, "structure_after_r2scan": {"lattice_angstrom": [[9.228, 5.328, 0.0], [-9.228, 5.328, 0.0], [0.0, 0.0, 46.003]], "sites_fractional": [["Si", 0.9928, 0.5002, 0.5966], ["Si", 0.1677, 0.8313, 0.597], ["Si", 0.0017, 0.0045, 0.597], ["Si", 0.1629, 0.3383, 0.5962], ["Si", 0.3391, 0.6659, 0.5971], ["Si", 0.3279, 0.1607, 0.596], ["Si", 0.4945, 0.4942, 0.5941], ["Si", 0.6652, 0.8275, 0.5953], ["Si", 0.4975, 0.0019, 0.5966], ["Si", 0.6649, 0.3356, 0.5945], ["Si", 0.8337, 0.6678, 0.5936], ["Si", 0.8254, 0.1651, 0.5969], ["C", 0.1669, 0.6635, 0.584], ["C", 0.3309, 0.9965, 0.5819], ["C", 0.1657, 0.1708, 0.5825], ["C", 0.3316, 0.5, 0.5815], ["C", 0.5007, 0.8351, 0.5833], ["C", 0.496, 0.3293, 0.582], ["C", 0.6634, 0.6625, 0.5812], ["C", 0.8307, 0.9993, 0.5834], ["C", 0.6632, 0.167, 0.5821], ["C", 0.8314, 0.5002, 0.5809], ["C", 0.0028, 0.8366, 0.5828], ["C", 0.9932, 0.3324, 0.5834], ["Si", 0.1669, 0.6658, 0.5418], ["Si", 0.3327, 0.9991, 0.5411], ["Si", 0.1666, 0.1676, 0.5414], ["Si", 0.3328, 0.5, 0.5409], ["Si", 0.4999, 0.8337, 0.5415], ["Si", 0.4989, 0.3322, 0.5409], ["Si", 0.6658, 0.6658, 0.5405], ["Si", 0.8329, 0.0001, 0.5416], ["Si", 0.6659, 0.1664, 0.5411], ["Si", 0.8332, 0.4997, 0.5405], ["Si", 0.0014, 0.8347, 0.5414], ["Si", 0.9984, 0.333, 0.5416], ["C", 0.1667, 0.5, 0.5274], ["C", 0.3333, 0.8333, 0.5274], ["C", 0.1667, 1.0, 0.5274], ["C", 0.3333, 0.3333, 0.5274], ["C", 0.5, 0.6667, 0.5274], ["C", 0.5, 0.1667, 0.5274], ["C", 0.6667, 0.5, 0.5274], ["C", 0.8333, 0.8333, 0.5274], ["C", 0.6667, 1.0, 0.5274], ["C", 0.8333, 0.3333, 0.5274], ["C", 0.0, 0.6667, 0.5274], ["C", 0.0, 0.1667, 0.5274], ["Si", 0.1667, 0.5, 0.4862], ["Si", 0.3333, 0.8333, 0.4862], ["Si", 0.1667, 1.0, 0.4862], ["Si", 0.3333, 0.3333, 0.4862], ["Si", 0.5, 0.6667, 0.4862], ["Si", 0.5, 0.1667, 0.4862], ["Si", 0.6667, 0.5, 0.4862], ["Si", 0.8333, 0.8333, 0.4862], ["Si", 0.6667, 1.0, 0.4862], ["Si", 0.8333, 0.3333, 0.4862], ["Si", 0.0, 0.6667, 0.4862], ["Si", 0.0, 0.1667, 0.4862], ["C", 0.1667, 0.6667, 0.4725], ["C", 0.3333, 0.0, 0.4725], ["C", 0.1667, 0.1667, 0.4725], ["C", 0.3333, 0.5, 0.4725], ["C", 0.5, 0.8333, 0.4725], ["C", 0.5, 0.3333, 0.4725], ["C", 0.6667, 0.6667, 0.4725], ["C", 0.8333, 0.0, 0.4725], ["C", 0.6667, 0.1667, 0.4725], ["C", 0.8333, 0.5, 0.4725], ["C", 0.0, 0.8333, 0.4725], ["C", 0.0, 0.3333, 0.4725], ["Si", 0.1667, 0.6667, 0.4315], ["Si", 0.3333, 0.0, 0.4315], ["Si", 0.1667, 0.1667, 0.4315], ["Si", 0.3333, 0.5, 0.4315], ["Si", 0.5, 0.8333, 0.4315], ["Si", 0.5, 0.3333, 0.4315], ["Si", 0.6667, 0.6667, 0.4315], ["Si", 0.8333, 0.0, 0.4315], ["Si", 0.6667, 0.1667, 0.4315], ["Si", 0.8333, 0.5, 0.4315], ["Si", 0.0, 0.8333, 0.4315], ["Si", 0.0, 0.3333, 0.4315], ["C", 1.0, 0.5, 0.4179], ["C", 0.1667, 0.8333, 0.4179], ["C", 0.0, 0.0, 0.4179], ["C", 0.1667, 0.3333, 0.4179], ["C", 0.3333, 0.6667, 0.4179], ["C", 0.3333, 0.1667, 0.4179], ["C", 0.5, 0.5, 0.4179], ["C", 0.6667, 0.8333, 0.4179], ["C", 0.5, 1.0, 0.4179], ["C", 0.6667, 0.3333, 0.4179], ["C", 0.8333, 0.6667, 0.4179], ["C", 0.8333, 0.1667, 0.4179], ["Si", 1.0, 0.5, 0.3768], ["Si", 0.1667, 0.8333, 0.3768], ["Si", 0.0, 0.0, 0.3768], ["Si", 0.1667, 0.3333, 0.3768], ["Si", 0.3333, 0.6667, 0.3768], ["Si", 0.3333, 0.1667, 0.3768], ["Si", 0.5, 0.5, 0.3768], ["Si", 0.6667, 0.8333, 0.3768], ["Si", 0.5, 1.0, 0.3768], ["Si", 0.6667, 0.3333, 0.3768], ["Si", 0.8333, 0.6667, 0.3768], ["Si", 0.8333, 0.1667, 0.3768], ["C", 0.1667, 0.6667, 0.3631], ["C", 0.3333, 0.0, 0.3631], ["C", 0.1667, 0.1667, 0.3631], ["C", 0.3333, 0.5, 0.3631], ["C", 0.5, 0.8333, 0.3631], ["C", 0.5, 0.3333, 0.3631], ["C", 0.6667, 0.6667, 0.3631], ["C", 0.8333, 0.0, 0.3631], ["C", 0.6667, 0.1667, 0.3631], ["C", 0.8333, 0.5, 0.3631], ["C", 0.0, 0.8333, 0.3631], ["C", 0.0, 0.3333, 0.3631], ["H", 0.1667, 0.6667, 0.3398], ["H", 0.3333, 0.0, 0.3398], ["H", 0.1667, 0.1667, 0.3398], ["H", 0.3333, 0.5, 0.3398], ["H", 0.5, 0.8333, 0.3398], ["H", 0.5, 0.3333, 0.3398], ["H", 0.6667, 0.6667, 0.3398], ["H", 0.8333, 0.0, 0.3398], ["H", 0.6667, 0.1667, 0.3398], ["H", 0.8333, 0.5, 0.3398], ["H", 0.0, 0.8333, 0.3398], ["H", 0.0, 0.3333, 0.3398], ["Si", 0.0018, 0.5017, 0.998], ["Si", 0.1681, 0.8411, 0.9988], ["Si", 0.9947, 0.9997, 0.0011], ["Si", 0.1672, 0.329, 0.9992], ["Si", 0.3365, 0.6701, 0.996], ["Si", 0.341, 0.1712, 0.9998], ["Si", 0.5056, 0.5014, 0.999], ["Si", 0.6645, 0.8314, 0.9993], ["Si", 0.4997, 0.9958, 0.9999], ["Si", 0.676, 0.3362, 0.9976], ["Si", 0.8403, 0.6695, 0.9999], ["Si", 0.831, 0.1654, 0.0097], ["C", 0.1688, 0.67, 0.0113], ["C", 0.3367, 0.0027, 0.0133], ["C", 0.1686, 0.1654, 0.0132], ["C", 0.3339, 0.5002, 0.0114], ["C", 0.4996, 0.831, 0.0135], ["C", 0.5066, 0.3362, 0.013], ["C", 0.6705, 0.6684, 0.0131], ["C", 0.8295, 0.9978, 0.0151], ["C", 0.6645, 0.1655, 0.0142], ["C", 0.838, 0.5016, 0.0133], ["C", 0.002, 0.8372, 0.0141], ["C", 0.0015, 0.3336, 0.0132], ["Si", 0.1671, 0.6679, 0.0534], ["Si", 0.3335, 1.0, 0.0543], ["Si", 0.168, 0.1664, 0.0544], ["Si", 0.3338, 0.5003, 0.0535], ["Si", 0.4988, 0.8317, 0.0542], ["Si", 0.5017, 0.3343, 0.054], ["Si", 0.6668, 0.6665, 0.0542], ["Si", 0.8319, 0.9983, 0.0561], ["Si", 0.665, 0.1663, 0.0556], ["Si", 0.834, 0.5006, 0.0541], ["Si", 0.0009, 0.8338, 0.0546], ["Si", 0.0009, 0.3344, 0.0554], ["C", 0.1667, 0.5, 0.0683], ["C", 0.3333, 0.8333, 0.0683], ["C", 0.1667, 1.0, 0.0683], ["C", 0.3333, 0.3333, 0.0683], ["C", 0.5, 0.6667, 0.0683], ["C", 0.5, 0.1667, 0.0683], ["C", 0.6667, 0.5, 0.0683], ["C", 0.8333, 0.8333, 0.0683], ["C", 0.6667, 1.0, 0.0683], ["C", 0.8333, 0.3333, 0.0683], ["C", 0.0, 0.6667, 0.0683], ["C", 0.0, 0.1667, 0.0683], ["Si", 0.1667, 0.5, 0.1095], ["Si", 0.3333, 0.8333, 0.1095], ["Si", 0.1667, 1.0, 0.1095], ["Si", 0.3333, 0.3333, 0.1095], ["Si", 0.5, 0.6667, 0.1095], ["Si", 0.5, 0.1667, 0.1095], ["Si", 0.6667, 0.5, 0.1095], ["Si", 0.8333, 0.8333, 0.1095], ["Si", 0.6667, 1.0, 0.1095], ["Si", 0.8333, 0.3333, 0.1095], ["Si", 0.0, 0.6667, 0.1095], ["Si", 0.0, 0.1667, 0.1095], ["C", 0.1667, 0.6667, 0.1232], ["C", 0.3333, 0.0, 0.1232], ["C", 0.1667, 0.1667, 0.1232], ["C", 0.3333, 0.5, 0.1232], ["C", 0.5, 0.8333, 0.1232], ["C", 0.5, 0.3333, 0.1232], ["C", 0.6667, 0.6667, 0.1232], ["C", 0.8333, 0.0, 0.1232], ["C", 0.6667, 0.1667, 0.1232], ["C", 0.8333, 0.5, 0.1232], ["C", 0.0, 0.8333, 0.1232], ["C", 0.0, 0.3333, 0.1232], ["Si", 0.1667, 0.6667, 0.1642], ["Si", 0.3333, 0.0, 0.1642], ["Si", 0.1667, 0.1667, 0.1642], ["Si", 0.3333, 0.5, 0.1642], ["Si", 0.5, 0.8333, 0.1642], ["Si", 0.5, 0.3333, 0.1642], ["Si", 0.6667, 0.6667, 0.1642], ["Si", 0.8333, 0.0, 0.1642], ["Si", 0.6667, 0.1667, 0.1642], ["Si", 0.8333, 0.5, 0.1642], ["Si", 0.0, 0.8333, 0.1642], ["Si", 0.0, 0.3333, 0.1642], ["C", 1.0, 0.5, 0.1778], ["C", 0.1667, 0.8333, 0.1778], ["C", 0.0, 0.0, 0.1778], ["C", 0.1667, 0.3333, 0.1778], ["C", 0.3333, 0.6667, 0.1778], ["C", 0.3333, 0.1667, 0.1778], ["C", 0.5, 0.5, 0.1778], ["C", 0.6667, 0.8333, 0.1778], ["C", 0.5, 1.0, 0.1778], ["C", 0.6667, 0.3333, 0.1778], ["C", 0.8333, 0.6667, 0.1778], ["C", 0.8333, 0.1667, 0.1778], ["Si", 1.0, 0.5, 0.2189], ["Si", 0.1667, 0.8333, 0.2189], ["Si", 0.0, 0.0, 0.2189], ["Si", 0.1667, 0.3333, 0.2189], ["Si", 0.3333, 0.6667, 0.2189], ["Si", 0.3333, 0.1667, 0.2189], ["Si", 0.5, 0.5, 0.2189], ["Si", 0.6667, 0.8333, 0.2189], ["Si", 0.5, 1.0, 0.2189], ["Si", 0.6667, 0.3333, 0.2189], ["Si", 0.8333, 0.6667, 0.2189], ["Si", 0.8333, 0.1667, 0.2189], ["C", 0.1667, 0.6667, 0.2326], ["C", 0.3333, 0.0, 0.2326], ["C", 0.1667, 0.1667, 0.2326], ["C", 0.3333, 0.5, 0.2326], ["C", 0.5, 0.8333, 0.2326], ["C", 0.5, 0.3333, 0.2326], ["C", 0.6667, 0.6667, 0.2326], ["C", 0.8333, 0.0, 0.2326], ["C", 0.6667, 0.1667, 0.2326], ["C", 0.8333, 0.5, 0.2326], ["C", 0.0, 0.8333, 0.2326], ["C", 0.0, 0.3333, 0.2326], ["H", 0.1667, 0.6667, 0.2559], ["H", 0.3333, 0.0, 0.2559], ["H", 0.1667, 0.1667, 0.2559], ["H", 0.3333, 0.5, 0.2559], ["H", 0.5, 0.8333, 0.2559], ["H", 0.5, 0.3333, 0.2559], ["H", 0.6667, 0.6667, 0.2559], ["H", 0.8333, 0.0, 0.2559], ["H", 0.6667, 0.1667, 0.2559], ["H", 0.8333, 0.5, 0.2559], ["H", 0.0, 0.8333, 0.2559], ["H", 0.0, 0.3333, 0.2559], ["N", 0.7702, 0.3606, 0.6835], ["N", 0.4049, 0.8664, 0.901], ["La", 0.2815, 0.9093, 0.859], ["La", 0.249, 0.2667, 0.664], ["O", 0.0982, 0.5239, 0.716], ["La", 0.4429, 0.7864, 0.7885], ["O", 0.4977, 0.3281, 0.7899], ["O", 0.1739, 0.9845, 0.8903], ["N", 0.683, 0.598, 0.6756], ["N", 0.0486, 0.3841, 0.797], ["O", 0.9274, 0.2491, 0.7471], ["Ta", 0.4487, 0.5481, 0.7351], ["O", 0.5845, 0.8004, 0.6837], ["O", 0.7985, 0.1597, 0.6331], ["Ta", 0.3032, 0.9937, 0.6599], ["O", 0.0122, 0.4883, 0.9627], ["O", 0.6631, 0.8013, 0.631], ["N", 0.0392, 0.1824, 0.901], ["O", 0.4816, 0.1517, 0.679], ["N", 0.9719, 0.0622, 0.7842], ["Ta", 0.1051, 0.4351, 0.7505], ["La", 0.3261, 0.4501, 0.9293], ["O", 0.7012, 0.1532, 0.786], ["La", 0.1527, 0.7861, 0.7301], ["La", 0.6624, 0.0796, 0.8713], ["O", 0.2215, 0.8206, 0.8044], ["N", 0.0581, 0.6305, 0.8503], ["O", 0.4719, 0.7381, 0.7349], ["La", 0.7101, 0.5668, 0.7864], ["O", 0.4931, 0.1715, 0.8537], ["La", 0.4075, 0.6693, 0.8685], ["N", 0.205, 0.5329, 0.8992], ["O", 0.4826, 0.4863, 0.6301], ["O", 0.5042, 0.9916, 0.9647], ["O", 0.6735, 0.3456, 0.6306], ["La", 0.1706, 0.5853, 0.6646], ["Ta", 0.0683, 0.9557, 0.7966], ["O", 0.9107, 0.714, 0.7493], ["O", 0.8836, 0.7483, 0.8859], ["O", 0.6848, 0.0375, 0.9199], ["Ta", 0.6584, 0.1919, 0.6598], ["O", 0.9116, 0.5453, 0.7965], ["La", 0.0411, 0.3744, 0.8679], ["La", 0.4415, 0.1071, 0.7955], ["O", 0.185, 0.8272, 0.6331], ["N", 0.3232, 0.8345, 0.6882], ["La", 0.139, 0.0523, 0.9367], ["O", 0.3935, 0.5207, 0.69], ["La", 0.8388, 0.9942, 0.6653], ["Ta", 0.1004, 0.6075, 0.8096], ["Ta", 0.5026, 0.8967, 0.707], ["O", 0.4828, 0.9903, 0.7426], ["Ta", 0.5417, 0.6383, 0.6591], ["La", 0.9064, 0.2373, 0.9376], ["La", 0.5344, 0.1796, 0.9327], ["O", 0.6641, 0.8355, 0.9639], ["Ta", 0.8899, 0.1853, 0.7954], ["N", 0.3137, 0.1336, 0.6327], ["La", 0.0607, 0.0958, 0.7312], ["N", 0.9534, 0.6675, 0.6903], ["O", 0.1943, 0.634, 0.7666], ["N", 0.35, 0.6837, 0.958], ["O", 0.168, 0.8619, 0.9634], ["O", 0.5148, 0.5045, 0.9635], ["O", 0.2833, 0.598, 0.8203], ["N", 0.2089, 0.0863, 0.8217], ["O", 0.4975, 0.0183, 0.6326], ["O", 0.5333, 0.3864, 0.9034], ["La", 0.7082, 0.6261, 0.9293], ["O", 0.1921, 0.0192, 0.6889], ["O", 0.8593, 0.6773, 0.965], ["O", 0.9637, 0.0027, 0.9665], ["N", 0.6923, 0.5049, 0.8434], ["O", 0.0052, 0.0204, 0.632], ["O", 0.8401, 0.6649, 0.6285], ["O", 0.3487, 0.1791, 0.9637], ["O", 0.1496, 0.3103, 0.9637], ["O", 0.8291, 0.3015, 0.8922], ["O", 0.0394, 0.187, 0.6899], ["O", 0.1619, 0.361, 0.6315], ["La", 0.7108, 0.2388, 0.7292], ["Ta", 0.8861, 0.6577, 0.8513], ["N", 0.2518, 0.3827, 0.7459], ["O", 0.3627, 0.6633, 0.633], ["N", 0.5452, 0.6998, 0.9101], ["Ta", 0.8235, 0.5404, 0.6605], ["La", 0.2961, 0.3674, 0.8052], ["La", 0.1541, 0.6816, 0.9305], ["O", 0.4866, 0.5919, 0.7788], ["O", 0.9762, 0.5096, 0.6329], ["O", 0.8693, 0.1417, 0.8363], ["N", 0.6947, 0.322, 0.9616], ["La", 0.0075, 0.0205, 0.8658], ["N", 0.3721, 0.406, 0.8535], ["O", 0.1841, 0.9885, 0.7612], ["N", 0.9215, 0.8032, 0.823], ["Ta", 0.518, 0.3632, 0.8627], ["Ta", 0.5207, 0.8366, 0.9333], ["Ta", 0.8071, 0.6891, 0.7134], ["N", 0.6206, 0.5383, 0.7334], ["N", 0.6767, 0.0744, 0.6928], ["O", 0.8549, 0.883, 0.7115], ["O", 0.4985, 0.9034, 0.834]]}, "definitions": "The barrier for holes is the channel's valence edge less the insulator's, and that for electrons is the insulator's conduction edge less the channel's. By our own rule, the glass's valence edge passes over one filled level for every 20 anions, which in oxides usually puts it 0.2 to 0.7 eV under the highest, and with nitrogen can put it further. Its conduction edge passes over up to as many empty levels that are spread over fewer than ten atoms.", "run_times": ["r²SCAN and HSE06 on the channel's crystal (8 atoms): 8 s on 16 vCPUs (Intel Xeon).", "melt, quench and vibrations of the glass with PET-MAD, 6 runs (93 atoms): 673 to 1,514 s each on 4 vCPUs (AMD EPYC, Intel Xeon).", "r²SCAN relaxation of the glass in the DFT code, 6 runs (93 atoms): 233 to 948 s each on 16 vCPUs (Intel Xeon).", "levels of the glass in the DFT code, once with HSE06 and twice with dielectric-dependent PBE0, 6 runs (93 atoms): 423 to 927 s each on 16 vCPUs (Intel Xeon).", "melt and quench of the insulator on the channel with PET-MAD, 10 runs (271 atoms): 993 to 2,870 s each on 16 vCPUs (AMD EPYC).", "r²SCAN relaxation of the stack in the DFT code, 10 runs (367 atoms): 257 to 875 s each on 16 vCPUs (Intel Xeon)."]}